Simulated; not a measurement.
{"formula": "Ni2FeSbO6", "space_group": "R3", "property": "altermagnetism and spin splitting", "method": {"name": "r²SCAN+U (U = 2.4 eV on Ni and 2.5 eV on Fe)", "program": "dft", "known_error": "Its classing of a given order agreed with a second analysis for all 137 antiferromagnets in our tests, so it is as sure as the calculated order and structure."}, "notes": ["The values leave out spin–orbit coupling.", "The remaining notes are on the crystal's structure and ground state.", "In our tests on oxides, the gap in r²SCAN with a U missed measured ones by 0.5 eV on average, and was about as often too wide as too narrow.", "r²SCAN+U can choose the wrong magnetic order, or give one to a crystal that really has none."], "values": {"is_altermagnet": false, "largest_spin_moment_within_a_sphere_μB": 3.97}, "structure": {"cell": {"a": 5.121, "c": 13.84}, "sites": [["Ni", "3a", 0, 0, 0], ["Ni", "3a", 0, 0, 0.4944], ["Fe", "3a", 0, 0, 0.2048], ["Sb", "3a", 0, 0, 0.6981], ["O", "9b", 0.0356, 0.3519, 0.7664], ["O", "9b", 0.0374, 0.6773, 0.2686]], "relaxed_in": "r²SCAN+U (U = 2.4 eV on Ni and 2.5 eV on Fe)", "starting_structure": "a calculated one from the Alexandria database"}, "ground_state": {"method": "r²SCAN+U", "program": "dft", "energy_above_hull_meV_per_atom": 21, "magnetic_order": "antiferromagnetic"}, "notes_on_the_results": {"notes": ["In the calculated order, spins are parallel out to 3.02 Å, and opposed in all of the Fe–Ni1 pairs at 3.45 Å and in none of the Ni1–Ni2 pairs at 3.70 Å. An element's sites are numbered as they come in the structure. The real crystal's pattern can be another.", "It isn't an altermagnet, since a translation takes one spin's atoms to the other's, which makes the two spins' bands the same at every k-point. None of the orders that were searched is one."]}}